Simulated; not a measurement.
{"property": "capture of carriers at a defect's level", "host": "bixbyite In₂O₃", "formula": "In2O3", "space_group": "Ia-3", "defect": "Cr on a site of In", "symbol": "Cr_In", "level": "(+2/+1)", "lies_on": "site 2 of In's 2 kinds (6 O at a mean 2.19 Å in the crystal)", "series": ["Capture at the levels of Cr_In in bixbyite In₂O₃", "Capture at the (+2/+1) level of Cr_In in bixbyite In₂O₃, alone and with a neighbouring defect", "Capture at the (+2/+1) level of defects on a site of In in bixbyite In₂O₃", "Capture at the (+2/+1) level of Cr on a cation's site, in several hosts"], "method": "Every value is calculated by DFT, and not measured, in our plane-wave PAW DFT code. Each is under its method's name: the screened hybrid HSE06; DD-r²SCAN, which is r²SCAN with a share of 1/ε∞ = 0.232 of unscreened exact exchange; the middle-range hybrid HISS; or plain r²SCAN, whose gap is too narrow. The cell has 160 sites, on r²SCAN's lattice, with one mean-value k-point and smooth cutoffs centred on 510 eV (HSE06 and HISS) and 540 eV (DD-r²SCAN and r²SCAN). Each charge's start came from a search of many sites, shapes and spins in r²SCAN and HSE06. HSE06 relaxed those starts. To find two states that a downhill path joins, one charge's structure is then given the other charge and relaxed. Each method relaxed both states at those spins, and followed each along the line through the minima, with closed shells kept unpolarised. Lower electronic states were searched for at both minima's structures, and not at the other points. The points take a looser SCF tolerance than the default, which moved a test's energy by under 0.2 meV. Where the carrier leaves its orbital on the defect, the difference of the two curves is extended as a straight line. Levels have Kumagai and Oba's correction (Phys. Rev. B 89, 195205), and count from that method's own band edges. The ions beyond the cell are added, as a second vibration that a point charge displaces, to the relaxation energies, Huang–Rhys factors, light, barriers and cross-sections. Cross-sections follow Alkauskas, Yan and Van de Walle (Phys. Rev. B 90, 075202), on each method's anharmonic curves. All take HSE06's electron–phonon coupling with the bands within 26 meV of the edge, uncorrected for the cell's charge, and a point charge's Sommerfeld factor at HSE06's harmonic mean mass. That analysis is by our own code. There is no spin–orbit coupling, dispersion term, vibrational entropy or narrowing of the gap by vibrations.", "lab_check": {"result": "This kind missed most of the marks that were set before it was compared with measurements. Only its levels passed. The figures are HSE06's, mostly for Si, Ge and GaN, and no gate oxide or silicon nitride was checked.", "levels": "Passed in HSE06 and DD-r²SCAN, and missed in the other two. 55 of 57 were found, and missed by 0.13 eV on average (10% of the gap), and by up to 0.67. DD-r²SCAN's missed by 0.13, HISS's by 0.18 and r²SCAN's by 0.28. Differences within a host missed by 0.14 eV, which is 90% of their mean size, though those over 0.2 eV had the right sign in 93% of pairs. The only three in oxides (Ga₂O₃ and ZnO) were all about 0.4 eV too shallow (34 to 71% of their depth). HSE06's gaps of GaN and AlN are 8% too narrow, and the other hybrids' 5 to 16% too wide. Oxides' gaps may be further off.", "relaxation_energies": "Missed. 20 were too large by 0.17 eV on average (53% of the measured mean), as an offset and not a factor, and the other hybrids' were larger still. In GaN about 0.07 eV of that comes from how the measured ones are defined. Changes within a host were good to 28%, and those over 0.1 eV had the right sign in 96% of pairs. Ten phonon energies were 37% too low, largely as they leave out the ions beyond the cell.", "light": "Missed. All 16 energies were too low, by 0.45 eV on average (17%; DD-r²SCAN's missed by 12% and HISS's by 11%) and by up to 1.3 in ZnO, though changes over 0.2 eV within a host all had the right sign. Ten widths in GaN were within 11% on average, but their order was unreliable.", "cross_sections": "Missed badly. 30 of 44 got a value. The 16 that release under three times their relaxation energy were off by a median factor of 10, and by up to 10⁵. The other 14 were off by a median factor of about 6,000, and by up to 10¹⁰ or more, nearly all too low, as were all 7 at attractive centres.", "barriers": "Missed. The cross-sections' own had a value for only 11, which missed by 0.02 eV on average, or as much as their size. Of the 16 classical barriers on the curves, 8 were under 0.1 eV, and the rest were 0.12 to 2.3 eV. So a high barrier or a small cross-section here doesn't show that the real capture is slow."}, "known_error": "A random sample, of 69 levels of 25 defects, was repeated in HSE06 in a cell about twice as large, at one k-point. In gaps over 2 eV the levels moved by 0.3% of the gap on average, the relaxation energies by 1.5% of their mean and the barriers by 5% of theirs. In narrower gaps those were 1.3%, 7% and 27%, the last mostly in a few cases. Cross-sections typically moved under twofold, but at worst by over 10⁵ (in Ge). By the later, fuller set of those repeats, about one in nine distances between the minima, and one in seven Huang–Rhys factors, moved by 10% or more. Searching 26 crossings in all coordinates changed their barriers by about 20% of their mean, and lowered 5 by over 0.1 eV. In a small cell, VASP's HSE06 repeated 172 sums of the two relaxation energies to 0.3% of their mean in the wider gaps, and to 0.5% in the narrower. In one more it ended in another electronic state, and was 55% higher. A barrier that rests on an extended curve is rough. Searching 47 defects again, with three times the random moves, found a state that was over 0.1 eV lower at 5 of their 154 stable charges (3%), all in oxides.", "definitions": "Q is the mass-weighted distance along the straight line from the higher charge's minimum (x = 0) to the lower's (x = 1). A charge's relaxation energy is its energy at the other's structure above its own minimum. Its phonon energy is from the cell's curvature along Q about that minimum, and its Huang–Rhys factor counts the phonons in its relaxation. A barrier on the curves is the least classical energy at which the two states meet, with the carrier at its band's edge. Tunnelling or a crossing off the line can make a real activation energy far lower, and a repulsive centre's field adds to it. Marcus's is (released − λ)²/4λ, for the mean relaxation energy λ, where the two are within twofold. A capture is inverted if it releases more than the final charge's relaxation energy. Light's energies are vertical ones, between the level and that band's edge. They're given where they lie in the gap and both charges keep the carrier on the defect, and don't show that it glows. A width is at half height, for a Gaussian. It takes one vibration along the line for all those in the cell, and so is narrower than they would give wherever soft and stiff ones both take part. A cross-section is for direct capture by many phonons alone, into one final structure, and is the coefficient over √(3kT/m), with the density-of-states mass. It leaves out capture through excited or hydrogen-like states, other vibrations, Auger capture and light, so a real one can be far larger. The carrier is taken to be in its band, though many oxides trap holes by themselves. A host's atom between the sites, with an empty site beside it, has sometimes just swung aside by about 1 Å, with its bonds whole. A small v is a vacancy.", "notes_with_values_in_HSE06_unless_they_name_another_method": ["In this host HSE06 traps a hole with no defect, about 0.12 eV from its band's edge. So a defect binds one only by as much as its level is deeper than that.", "Some of these results are doubtful; see the notes after them."], "band_gap_eV": {"HSE06": 2.6, "DD-r²SCAN": 3.52, "HISS": 3.55, "r²SCAN": 1.67}, "level_above_valence_band_eV": {"HSE06": 0.62, "DD-r²SCAN": 0.78, "HISS": 0.65, "r²SCAN": 0.36}, "distance_between_the_minima_u½Å": {"HSE06": 2.76, "DD-r²SCAN": 2.83, "HISS": 3.15, "r²SCAN": 2.3}, "longest_move_of_an_atom_Å": {"HSE06": 0.24, "DD-r²SCAN": 0.25, "HISS": 0.27, "r²SCAN": 0.21}, "part_of_each_relaxation_energy_from_ions_beyond_the_cell_eV": 0.22, "states": [{"charge": 2, "net_spin_μB": 1, "structure_in_HSE06": "One Cr lies on a 6-fold site of In, with 6 O at 1.73 to 2.24 Å.", "relaxation_is_a_rough_one_from_an_extended_curve_in": "DD-r²SCAN and r²SCAN", "relaxation_energy_eV": {"HSE06": 1.06, "DD-r²SCAN": 1.1, "HISS": 1.14, "r²SCAN": 0.83}, "phonon_energy_meV": {"HSE06": 35, "DD-r²SCAN": 35, "HISS": 34, "r²SCAN": 35}, "Huang_Rhys_factor": {"HSE06": 27.0, "DD-r²SCAN": 28.0, "HISS": 30.0, "r²SCAN": 21.0}}, {"charge": 1, "net_spin_μB": 2, "structure_in_HSE06": "One Cr lies on a 6-fold site of In, with 6 O at 1.90 to 2.12 Å.", "relaxation_energy_eV": {"HSE06": 1.25, "DD-r²SCAN": 1.31, "HISS": 1.45, "r²SCAN": 1.01}, "phonon_energy_meV": {"HSE06": 32, "DD-r²SCAN": 32, "HISS": 31, "r²SCAN": 34}, "Huang_Rhys_factor": {"HSE06": 35.0, "DD-r²SCAN": 37.0, "HISS": 43.0, "r²SCAN": 26.0}}], "electron_capture": {"reaction": "Cr_In(+2) + e⁻ → Cr_In(+1)", "centre": "attractive", "energy_released_eV": {"HSE06": 1.99, "DD-r²SCAN": 2.74, "HISS": 2.9, "r²SCAN": 1.31}, "barrier_rests_on_an_extended_curve_in": "r²SCAN", "barrier_on_the_curves_eV": {"r²SCAN": 0.02}, "Marcus's_barrier_eV": {"HSE06": 0.15, "DD-r²SCAN": 0.49, "HISS": 0.49, "r²SCAN": 0.04}, "emitted_light_eV": {"HSE06": 0.73, "DD-r²SCAN": 1.43, "HISS": 1.44, "r²SCAN": 0.29}, "its_width_at_0_K_eV": {"HSE06": 0.55, "DD-r²SCAN": 0.56, "HISS": 0.57}, "doubts_on_the_cross_section": "With the coupling at Cr_In(+2) instead, HSE06 gives 2e-15 cm². An attractive centre often captures much faster through its hydrogen-like states.", "direct_multiphonon_cross_section_at_300_K_cm²": {"HSE06": 1.1e-17, "DD-r²SCAN": 1.2e-20, "HISS": 1.9e-20, "r²SCAN": 7.8e-17}, "its_range_among_the_hybrids_in_decades": 3.0, "in_HSE06": {"coupling_eV_per_u½Å": 0.0011, "coupling_taken_at": "Cr_In(+1)", "Sommerfeld_factor_at_300_K": 14.0, "coefficient_at_300_K_cm³_per_s": 2.7e-10, "cross_section_cm²": {"150 K": 9.6e-18, "450 K": 1.3e-17}, "its_activation_energy_near_300_K_eV": 0.01}}, "hole_capture": {"reaction": "Cr_In(+1) + h⁺ → Cr_In(+2)", "centre": "repulsive", "energy_released_eV": {"HSE06": 0.62, "DD-r²SCAN": 0.78, "HISS": 0.65, "r²SCAN": 0.36}, "barrier_rests_on_an_extended_curve_in": "DD-r²SCAN", "barrier_on_the_curves_eV": {"HSE06": 0.06, "DD-r²SCAN": 0.03, "HISS": 0.09, "r²SCAN": 0.08}, "Marcus's_barrier_eV": {"HSE06": 0.06, "DD-r²SCAN": 0.04, "HISS": 0.08, "r²SCAN": 0.09}, "absorbed_light_that_frees_the_carrier_eV": {"HSE06": 1.87, "DD-r²SCAN": 2.09, "HISS": 2.1, "r²SCAN": 1.38}, "doubts_on_the_cross_section": "A point charge overstates the repulsion of so heavy or weakly screened a carrier.", "direct_multiphonon_cross_section_at_300_K_cm²": {"HSE06": 4.7e-22, "DD-r²SCAN": 1.6e-21, "HISS": 1.8e-22, "r²SCAN": 1.6e-22}, "its_range_among_the_hybrids_in_decades": 0.9, "in_HSE06": {"coupling_eV_per_u½Å": 0.0054, "coupling_taken_at": "Cr_In(+2)", "Sommerfeld_factor_at_300_K": 3.1e-06, "coefficient_at_300_K_cm³_per_s": 2.5e-15, "cross_section_cm²": {"150 K": 5.5e-24, "450 K": 3.9e-21}, "its_activation_energy_near_300_K_eV": 0.15}}, "agreement_between_methods": {"the_level_lies": {"in the gap's lower half": "HSE06, DD-r²SCAN, HISS and r²SCAN"}, "the_lower_barrier_on_the_curves_is": {"neither, within 0.05 eV or both too high": "HSE06", "the hole's": "DD-r²SCAN and HISS", "the electron's": "r²SCAN"}, "the_electron's_capture_is": {"inverted": "HSE06, DD-r²SCAN, HISS and r²SCAN"}, "the_hole's_capture_is": {"not inverted": "HSE06, DD-r²SCAN, HISS and r²SCAN"}, "range_of_λ_among_the_hybrids_as_percent_of_its_mean": 12}, "atoms_in_HSE06": {"orbital_that_takes_the_carrier": "By Löwdin's projections at x = 0.5 and one k-point, which can make like atoms differ, it has 56% on Cr1 (mostly d), 12% on O1 (mostly p) and 12% on O2 (mostly p), and 1% on the half of the atoms that is furthest from the defect.", "bonds_and_near_distances_that_change_most_Å_from_+2_to_+1": ["In4–O1 2.534 → 2.298", "In3–O2 2.534 → 2.298", "O2–Cr1 1.729 → 1.912", "O1–Cr1 1.729 → 1.912", "O1–In1 2.481 → 2.318", "In2–O2 2.481 → 2.318"], "columns": "atom | place at x = 0, in Å from the defect's middle | move to x = 1, in Å | moments at x = 0 and 1, in μB | Bader charges likewise", "nearest_atoms": ["Cr1 | 0.00 0.00 0.00 | -0.10 0.00 0.00 | 1.10 1.99 | 2.23 2.13", "O1 | -0.56 -1.09 -1.22 | -0.18 -0.09 -0.14 | -0.07 -0.02 | -1.08 -1.24", "O2 | -0.56 1.09 1.22 | -0.18 0.09 0.14 | -0.07 -0.02 | -1.08 -1.24", "O3 | 1.26 -0.87 0.97 | 0.00 0.00 0.03 | 0.02 0.01 | -1.18 -1.25", "O4 | 1.26 0.87 -0.97 | 0.00 0.00 -0.03 | 0.02 0.01 | -1.18 -1.25", "O5 | -1.34 -1.36 1.18 | 0.03 0.04 -0.05 | -0.01 -0.01 | -1.26 -1.27", "O6 | -1.34 1.36 -1.18 | 0.03 -0.04 0.05 | -0.01 -0.01 | -1.26 -1.27", "In1 | -2.35 -2.53 -0.27 | 0.03 0.01 -0.04 | 0.00 0.01 | 1.97 1.97", "In2 | -2.35 2.53 0.27 | 0.03 -0.01 0.04 | 0.00 0.01 | 1.97 1.97", "In3 | -2.38 -0.08 2.53 | 0.06 0.07 -0.02 | 0.00 0.01 | 1.96 1.97", "In4 | -2.38 0.08 -2.53 | 0.06 -0.07 0.02 | 0.00 0.01 | 1.96 1.97"]}, "curves_in_HSE06": {"columns": "x | Q in u½Å | the cell's energy in eV above its own minimum, of Cr_In(+2) | of Cr_In(+1). Brackets mark a point that the curve leaves out, as one charge's electrons are changing their state there or before it, and a dash one that wasn't obtained.", "points": ["-1.25 | -3.46 | 2.644 | –", "-0.97 | -2.69 | 1.439 | –", "-0.68 | -1.88 | 0.637 | (2.798)", "-0.38 | -1.04 | 0.175 | 2.074", "0.00 | 0.00 | 0.000 | 1.031", "0.25 | 0.69 | 0.064 | 0.562", "0.50 | 1.38 | 0.240 | 0.244", "0.75 | 2.07 | 0.505 | 0.060", "1.00 | 2.76 | 0.835 | 0.000", "1.38 | 3.81 | (1.068) | 0.139", "1.79 | 4.94 | – | 0.609", "2.19 | 6.04 | – | 1.417", "2.58 | 7.14 | – | 2.623"]}, "host_crystal": {"primitive_cell_Å": ["5.0785 5.0785 5.0785", "5.0785 -5.0785 -5.0785", "-5.0785 5.0785 -5.0785"], "supercell_matrix": [[-1, 1, 0], [-1, -1, -2], [-1, -2, -1]], "nearest_image_Å": 14.4, "means_over_directions_in_r²SCAN": {"optical_permittivity": 4.31, "static_permittivity": 10.5, "mean_longitudinal_optical_phonon_meV": 70}, "masses_of_one_band_and_valley_in_HSE06": {"electron": {"density_of_states": 0.22, "harmonic_mean": 0.22}, "hole": {"density_of_states": 5.0, "harmonic_mean": 4.4}}}, "notes_on_the_results": {"notes_with_values_in_HSE06_unless_they_name_another_method": ["In HISS the carrier changes its orbital on the defect between the minima. The curves keep to one orbital, so barriers beyond that change are less sure."]}, "run_times": ["HSE06 relaxation and search for lower electronic states in our DFT code, 3 runs (160 atoms): 35 to 61 s each on one H100.", "HSE06 in our DFT code: both charges' relaxations, the points of both curves, and the searches for lower electronic states (160 atoms): 260 s on one H100.", "HSE06 relaxation of the perfect supercell, and band edges in the primitive cell, in our DFT code (160 atoms): 18 s on one H200.", "HSE06 electron–phonon couplings with the band edges in our DFT code (160 atoms): 312 s on one H100.", "DD-r²SCAN in our DFT code: both charges' relaxations, the points of both curves, and the searches for lower electronic states (160 atoms): 370 s on one H100.", "DD-r²SCAN relaxation of the perfect supercell, and band edges in the primitive cell, in our DFT code (160 atoms): 17 s on one H100.", "HISS in our DFT code: both charges' relaxations, the points of both curves, and the searches for lower electronic states (160 atoms): 371 s on one H100.", "HISS relaxation of the perfect supercell, and band edges in the primitive cell, in our DFT code (160 atoms): 38 s on one H200.", "r²SCAN in our DFT code: both charges' relaxations, the points of both curves, and the searches for lower electronic states (160 atoms): 2,035 s on 32 vCPUs (AMD EPYC 9755).", "r²SCAN relaxation of the perfect supercell, and band edges in the primitive cell, in our DFT code (160 atoms): 28 s on 32 vCPUs (AMD EPYC)."]}